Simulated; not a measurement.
{"formula": "Zr2Zn", "space_group": "I4/mmm", "property": "electric field gradients and quadrupole couplings", "method": {"name": "r²SCAN", "program": "dft", "known_error": "In our tests on 74 crystals, 83 quadrupole couplings of various elements lay typically 10% from the measured ones, and within 25% four times in five, though small ones can be far off."}, "notes": ["The gradients are for atoms at rest. Vzz is the tensor's principal value of largest size. A coupling is the size of eQVzz/h, for the isotope's tabulated quadrupole moment Q (Stone, IAEA, INDC(NDS)-0833, 2021)."], "caution": "Some of these results are doubtful; see the notes after them.", "structure": {"cell": {"a": 3.289, "c": 11.32}, "sites": [["Zr", "4e", 0, 0, 0.3439], ["Zn", "2a", 0, 0, 0]], "relaxed_in": "r²SCAN", "starting_structure": "a calculated one from the Materials Project"}, "values": {"sites": {"Zr": {"Vzz_1e21_V_per_m2": -0.64, "asymmetry": 0.0, "isotope": "91Zr", "quadrupole_coupling_size_MHz": 2.73, "highest_NQR_line_MHz": 0.82}, "Zn": {"Vzz_1e21_V_per_m2": -1.15, "asymmetry": 0.0, "Vzz_axis": "along c", "isotope": "67Zn", "quadrupole_coupling_size_MHz": 3.39, "highest_NQR_line_MHz": 1.02}}}, "ground_state": {"method": "r²SCAN", "program": "dft", "energy_above_hull_meV_per_atom": 18, "magnetic_order": "none"}, "notes_on_the_results": {"notes": ["At Zr, a coarser mesh of k-points may change the gradient by up to a quarter, or by 0.04 × 10²¹ V/m² where it is small."]}, "run_times": {"this_property": ["r²SCAN single point with electric field gradients (3 atoms, 18,000 k-points): 8 s on 16 vCPUs (AMD EPYC).", "r²SCAN single point with electric field gradients (3 atoms, 6,561 k-points): 16 s on 4 vCPUs (Intel Xeon).", "Together these used 3.2 vCPU-minutes."]}}